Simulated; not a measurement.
{"formula": "CrFeCo2", "space_group": "Imm2", "property": "relaxed structure and formation energy", "method": {"name": "r²SCAN", "program": "dft", "known_error": "On magnetic metals in our tests, it missed measured formation enthalpies by 0.08 eV per atom and volumes by 2% on average. Its competing phases and elements may have used any of our builds. Put on one zero, their energies agreed within 0.13 meV per atom in nine of ten, but about one magnetic run in fifty ended in another state."}, "notes": ["A learned potential took the relaxation's first steps, and DFT finished it. No distortion of lower symmetry was looked for, except any that an order of spins or orbitals brings, so the crystal may be unstable against one.", "The hull is built from a list of measured and predicted phases of these elements, in the same method. Most of those were relaxed by a learned potential and then loosely by DFT, which in a few left the potential's cell as it was.", "In our tests the cohesive energies of 22 transition metals missed by 0.4 eV per atom on average, and a compound carries its elements' errors in proportion.", "The states at the Fermi level are averaged over about 0.1 eV.", "A label such as Co1 counts that element's sites, in the structure's order.", "Our list of phases has no other structure of this formula, so none was compared.", "r²SCAN puts the magnetic metals Cr, Fe and Co too low in energy beside many of their compounds, so one that has been made can seem unstable, most of all where that element is among its competing phases. In our tests, the formation energies of CoSb, Co₂P, Zr₂Co, HfCo₂, FeGe, FeSi and Cr₃Si lay about 0.1 to 0.2 eV per atom above measured ones, but those of Pt's alloys with Cr or Fe (CrPt₃, FePt, FePt₃ and Fe₃Pt) lay about as far below.", "r²SCAN can give a metal moments that are too large, or that the real one lacks, and can choose the wrong order."], "caution": "Some of these results are doubtful; see the notes after them.", "structure": {"cell": {"a": 2.921, "b": 3.993, "c": 7.96}, "sites": [["Cr", "2a", 0, 0, 0], ["Fe", "2b", 0, 0.5, 0.246], ["Co", "2a", 0, 0, 0.504], ["Co", "2b", 0, 0.5, 0.7534]], "relaxed_in": "r²SCAN", "before_relaxation": {"source": "a calculated one from the Alexandria database", "space_group": "I-4m2", "cell": {"a": 3.523, "c": 7.161}, "sites": [["Cr", "2a", 0, 0, 0], ["Fe", "2c", 0, 0.5, 0.25], ["Co", "2b", 0, 0, 0.5], ["Co", "2d", 0, 0.5, 0.75]]}}, "values": {"formation_energy_eV_per_atom": 0.122, "energy_above_hull_meV_per_atom": 232, "cohesive_energy_eV_per_atom": 4.28, "band_gap_eV": 0.0, "states_at_fermi_level_per_eV_per_atom": 0.64, "unenhanced_sommerfeld_coefficient_mJ_per_K2_per_mol_of_atoms": 1.51, "density_g_per_cm3": 8.07, "volume_Å3_per_atom": 11.6, "magnetic_order": "antiferromagnetic", "kind_of_order_is_decided_in_this_method": false, "net_moment_μB_per_formula_unit": 0.0, "dimensions_of_bonding": 3, "is_polar": true, "nearest_neighbours_Å": {"Fe–Co": 2.42, "Co–Co": 2.47, "Cr–Co": 2.47}, "neighbours": {"Cr": "8 Co (4 at 2.47, 2 at 2.49 and 2 at 2.80 Å), 4 Fe (2 at 2.49 and 2 at 2.80 Å) and 2 Cr at 2.92 Å", "Fe": "8 Co (2 at 2.42, 4 at 2.47 and 2 at 2.86 Å), 4 Cr (2 at 2.49 and 2 at 2.80 Å) and 2 Fe at 2.92 Å", "Co1": "4 Fe (2 at 2.42 and 2 at 2.86 Å), 4 Co (2 at 2.47 and 2 at 2.82 Å) and 4 Cr at 2.47 Å", "Co2": "4 Co (2 at 2.47 and 2 at 2.82 Å), 4 Fe at 2.47 Å and 4 Cr (2 at 2.49 and 2 at 2.80 Å)"}, "lowest_mixture_of_other_formulas": [{"formula": "Fe3Co4", "space_group": "I4/mmm", "share_of_atoms": 0.583, "formation_energy_eV_per_atom": -0.189, "structure_is_from": "Alexandria"}, {"formula": "Cr", "share_of_atoms": 0.25}, {"formula": "Co", "share_of_atoms": 0.167}], "energy_above_that_mixture_meV_per_atom": 232}, "notes_on_the_results": {"notes": ["The crystal's relaxation began in space group I-4m2 with 4 atoms in the primitive cell, and didn't keep that symmetry.", "The formation energy is relative to antiferromagnetic bcc Cr, ferromagnetic bcc Fe and ferromagnetic fcc Co (lower in r²SCAN than its usual form).", "The magnetic order is undecided, since the runs disagree on how the lowest states rank."]}, "run_times": {"relaxation_and_ground_state": ["The learned potential PET-OMat, first guess at the structure, which DFT may not use (4 atoms): 13 s on 4 vCPUs (AMD EPYC).", "r²SCAN single point, 2 runs (4 atoms, spin-polarised): 53 s (200 k-points) and 2.0 min (972 k-points, light settings) on 4 vCPUs (Intel Xeon).", "r²SCAN relaxation, 4 runs (4 atoms, 864 k-points, spin-polarised): from 15 s (2 steps) to 42 s (8 steps) on 4 vCPUs (Intel Xeon), summing to 1.8 min.", "r²SCAN relaxation, 4 runs (spin-polarised): from 9 s (8 atoms, 420 k-points, 2 steps) to 44 s (8 atoms, 432 k-points, 10 steps) on 16 vCPUs (Intel Xeon), summing to 1.9 min.", "r²SCAN single point, 29 runs (light settings): from 6 s (4 atoms, 972 k-points) to 51 s (4 atoms, 972 k-points, spin-polarised) on 4 vCPUs (Intel Xeon), summing to 8.7 min.", "r²SCAN single point, 13 runs (8 atoms, spin-polarised): from 10 s to 45 s (both of those: 512 k-points, light settings) on 16 vCPUs (Intel Xeon), summing to 3.9 min.", "r²SCAN single point with band energies (8 atoms, 936 k-points, bands at 380 k-points, spin-polarised): 42 s on 16 vCPUs (Intel Xeon).", "Together these used 2.6 vCPU-hours."]}}